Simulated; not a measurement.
{"formula": "Ca6Co2Sn7", "space_group": "C2/m", "property": "Mössbauer parameters", "of": {"nucleus": "119Sn"}, "method": {"name": "r²SCAN", "program": "dft", "known_error": "In our tests its isomer shifts missed 27 measured ones by 0.12 mm/s on average, and its splittings were typically a quarter off, and too large for tin(II)."}, "notes": ["The parameters are for atoms at rest. Velocities are for the γ ray of 23.87 keV. The splitting has the sign of eQVzz, for the excited level's tabulated quadrupole moment Q of −132 mb (Stone, IAEA, INDC(NDS)-0833, 2021). A site's number counts its element's sites in the structure's order.", "The hyperfine field rests on the calculated magnetic order, leaves out its orbital and dipolar parts, and isn't given as a value. At Sb in Pd₂MnSb it was 15% too large (Phys. Rev. C 13, OSTI 7362589).", "The isomer shift is against CaSnO₃ or SnO₂, from the density at the nucleus by a straight line that is fitted to the measured shifts of 27 sites. How well it ranks similar crystals hasn't been tested.", "Spin–orbit coupling is left out, which can move the gradients at and beside Sn. In our tests it moved some heavy elements' by next to nothing, and Bi's in Bi₂Se₃ by over half.", "The gradients are those of the magnetic state, whose order, uneven filling of the orbitals or slight distortion can give a site a gradient or an asymmetry that the structure's symmetry forbids.", "Where the asymmetry is near 1, the signs and Vzz's axis say little.", "The remaining notes are on the crystal's structure and ground state.", "r²SCAN puts the magnetic metals Cr, Fe and Co too low in energy beside many of their compounds, so one that has been made can seem unstable, most of all where that element is among its competing phases.", "r²SCAN can give a metal moments that are too large, or that the real one lacks, and can choose the wrong order."], "structure": {"cell": {"a": 14.271, "b": 4.554, "c": 12.321, "beta": 94.11}, "sites": [["Ca", "4i", 0.1968, 0, 0.7927], ["Ca", "4i", 0.363, 0, 0.497], ["Ca", "4i", 0.4596, 0, 0.7998], ["Co", "4i", 0.1684, 0, 0.1032], ["Sn", "2a", 0, 0, 0], ["Sn", "4i", 0.0103, 0, 0.6185], ["Sn", "4i", 0.1816, 0, 0.3206], ["Sn", "4i", 0.3381, 0, 0.0181]], "relaxed_in": "r²SCAN", "starting_structure": "a calculated one from the Open Quantum Materials Database"}, "values": {"sites": {"Sn1": {"isomer_shift_mm_per_s": 2.15, "quadrupole_splitting_mm_per_s": 2.52, "Vzz_1e21_V_per_m2": -30.4, "asymmetry": 0.09, "Vzz_axis": "at 35° to its shortest bond (to Co)", "contact_hyperfine_field_T": null}, "Sn2": {"isomer_shift_mm_per_s": 1.98, "quadrupole_splitting_mm_per_s": 1.13, "Vzz_1e21_V_per_m2": -11.9, "asymmetry": 0.96, "Vzz_axis": "along b", "contact_hyperfine_field_T": null}, "Sn3": {"isomer_shift_mm_per_s": 1.88, "quadrupole_splitting_mm_per_s": -1.57, "Vzz_1e21_V_per_m2": 17.6, "asymmetry": 0.71, "Vzz_axis": "towards a neighbouring Sn", "contact_hyperfine_field_T": null}, "Sn4": {"isomer_shift_mm_per_s": 1.97, "quadrupole_splitting_mm_per_s": 1.73, "Vzz_1e21_V_per_m2": -20.4, "asymmetry": 0.37, "Vzz_axis": "along c", "contact_hyperfine_field_T": null}}, "mean_isomer_shift_mm_per_s": 1.97}, "ground_state": {"method": "r²SCAN", "program": "dft", "energy_above_hull_meV_per_atom": 61, "magnetic_order": "antiferromagnetic"}, "notes_on_the_results": {"notes": ["At Sn1 the calculation gives a contact hyperfine field of size 16.8 T.", "At Sn2 the calculation gives a contact hyperfine field of size 0.1 T.", "At Sn3 the calculation gives a contact hyperfine field of size 1.3 T.", "At Sn4 the calculation gives a contact hyperfine field of size 4.5 T.", "By Löwdin's projections, Sn1's valence shell holds 1.52 s and 2.95 p electrons, of which the p orbital along the axis of Vzz holds 1.24 electrons, and the two across it 0.85 each on average; Sn3's valence shell holds 1.43 s and 3.36 p electrons, of which the p orbital along the axis of Vzz holds 0.91 electrons, and the two across it 1.22 each on average; Sn4's valence shell holds 1.49 s and 3.10 p electrons, of which the p orbital along the axis of Vzz holds 1.26 electrons, and the two across it 0.92 each on average. These counts move charge from anions to cations, so they compare only between sites with like neighbours, and to about 0.03 electron. In our tests such counts followed large changes of a gradient, but not always those of about 10%. In a few test crystals an s electron was worth about +3.6 mm/s of shift, and a p electron −0.4."]}, "run_times": {"this_property": ["r²SCAN single point with electric field gradients, 2 runs (30 atoms, spin-polarised): 84 s (72 k-points) and 1.9 min (140 k-points) on 16 vCPUs (AMD EPYC).", "r²SCAN single point (30 atoms, 144 k-points, spin-polarised): 3.0 min on 16 vCPUs (AMD EPYC).", "Together these used 1.7 vCPU-hours."]}}